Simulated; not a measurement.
{"reaction": "Hf(OMe)3(OEt) → Hf(OMe)3 + OEt", "what": "Loss of OEt from ethoxotrimethoxohafnium as a radical, in the gas", "ligands": {"OMe": "methoxo", "OEt": "ethoxo"}, "about": "Each species is calculated as one uncharged molecule in vacuum, in its lowest form found, whatever its form in a real solid, liquid or vapour. Molecules are chosen to fill series, and some have never been made.", "series": ["Loss of OEt from M(OMe)3(OEt) as a radical, in the gas", "Loss of X from Hf(OMe)3X as a radical, in the gas", "Loss of OEt from Hf(OEt)Z3 as a radical, in the gas"], "method": {"program": "The DFT code, in Gaussian basis sets, with all electrons and scalar relativity (X2C).", "structures": "Shapes, conformers and spins were searched with the learned potential OrbMol-v2. The lowest few of each spin were then relaxed in PBE0-D3(BJ), which also gave the harmonic vibrations. That used x2c-TZVPPall on C and H, and the energies' basis on other atoms.", "energies": "Single points on those structures, each with a search for lower electronic states, in x2c-TZVPPall (quadruple zeta from K on) with added diffuse functions, and with no counterpoise correction. Open shells are unrestricted, and so is a singlet where that lowers it. Each species has the spin that is lowest in ωB97M-V, which is the main method. ωB97M(2) is a double hybrid. Its second-order term can fail badly for a partly filled d shell, above all in the first row.", "CCSD(T)": "On restricted Hartree–Fock orbitals, in x2c-TZVPPall, plus MP2's change on going to x2c-QZVPPall with added diffuse functions. Hf to Hg instead have cc-pwCVTZ-PP and cc-pwCVQZ-PP, with core potentials. The valence is correlated, with any shells just under it, and the rest is frozen. It isn't extrapolated to a complete basis.", "thermal_terms": "An ideal gas at 1 bar, of rigid rotors with PBE0-D3(BJ)'s unscaled harmonic vibrations. The entropy of modes under about 100 cm⁻¹ is damped by Grimme's formula. Only one conformer counts, so entropies and free energies of floppy molecules are rough. All the methods share these terms, and the spin–orbit shift.", "charges_and_bond_orders": "Intrinsic charges and spin populations come from the DFT code's own form of intrinsic atomic orbitals, and bond orders are Wiberg–Mayer indices in similar orbitals.", "spin_orbit_coupling": "Its shift is that of self-consistent two-component PBE0, in a triple-zeta basis with spin–orbit core potentials on heavy atoms. A light degenerate radical has its first-order lowering instead, and a free F, Cl or Br atom has its hydride's shift plus that lowering (an atom's from the DFT code's built-in PBE atom)."}, "check_against_measurements": "This reaction counts as unchecked, as the check had too few cases like it. On 30 measured transition metals' bond enthalpies (nearly all to F, Cl or methyl, and none of them to Zr or Hf), ωB97M-V is off by a mean of 18 kJ/mol (4.8%), and passes the marks that were set beforehand.", "check_of_the_search": "Of 139 random reactions that were searched again, with 2.5 times the effort and other random starts, 0 of 263 species and 2 of 32 saddles came out over 4 kJ/mol lower. The largest fall in a barrier was 41 kJ/mol (13%). The reaction enthalpies moved by a mean of 0.1 kJ/mol (0.04%). That leaves out 1 whose repeat hadn't ended.", "products_less_reactants": {"enthalpy_at_298_K_kJ_per_mol": {"ωB97M-V": 483.4, "PBE0-D3(BJ)": 462.6, "r²SCAN-D4": 459.2, "ωB97M(2)": 486.7, "CCSD(T)": 498.4}, "agreement": "The 5 values agree on its sign. They span 39 kJ/mol, or 8% of ωB97M-V's.", "its_parts_kJ_per_mol": {"ωB97M-V electronic energy": 497.1, "spin–orbit shift": -0.1, "PBE0-D3(BJ) zero-point energy": -14.5, "heating to 298 K": 0.9}, "PBE0-D3(BJ)_entropy_at_298_K_J_per_mol_K": 187, "ωB97M-V_Gibbs_energy_at_1_bar_kJ_per_mol": {"298 K": 428, "500 K": 386, "700 K": 343}, "D3(BJ)_dispersion's_part_of_PBE0's_value_kJ_per_mol": 9.3}, "the_broken_bond_in_PBE0-D3(BJ)": {"ligand": "OEt", "distances_Å": {"Hf–O": 1.916}, "bond_order": 0.97, "relaxed_force_constant_N_per_m": 399, "ligand's_intrinsic_charge_e": -0.39, "ligand's_Bader_charge_e": -0.67, "electronic_energy_to_part_the_unrelaxed_fragments_kJ_per_mol": 506, "their_relaxation_afterwards_kJ_per_mol": {"the rest": -25, "the ligand": -5}}, "ceilings_on_the_rate": {"method": "A rough ceiling, as no path was searched: the equilibrium constant, times the rate at which the two products would rejoin if every collision of hard spheres 5 Å across did so, and at most kT/h. A barrier to rejoining, a change of spin or the need to line up makes the real rate lower, perhaps by powers of ten. It's the forward rate alone, in the high-pressure limit, so a small molecule at a reactor's pressure can be far slower, and a surface far faster. The rates aren't checked against measurements, and an error of 10 kJ/mol changes one 8-fold at 300 °C. The methods share their entropies, whose error can be tenfold too, and isn't in the spread.", "200 °C": {"log10_of_the_rate_per_s": {"ωB97M-V": -33.4, "PBE0-D3(BJ)": -31.1, "r²SCAN-D4": -30.7, "ωB97M(2)": -33.8, "CCSD(T)": -35.1}, "spread_across_methods_in_powers_of_ten": 4.3, "in_ωB97M-V": {"set_by": "the products' parting", "ΔH_kJ_per_mol": 482, "log10_of_the_prefactor_of_exp(−ΔH/RT)_per_s": 19.8}}, "300 °C": {"log10_of_the_rate_per_s": {"ωB97M-V": -24.0, "PBE0-D3(BJ)": -22.1, "r²SCAN-D4": -21.8, "ωB97M(2)": -24.3, "CCSD(T)": -25.4}, "spread_across_methods_in_powers_of_ten": 3.6, "in_ωB97M-V": {"set_by": "the products' parting", "ΔH_kJ_per_mol": 481, "log10_of_the_prefactor_of_exp(−ΔH/RT)_per_s": 19.9}}, "400 °C": {"log10_of_the_rate_per_s": {"ωB97M-V": -17.4, "PBE0-D3(BJ)": -15.8, "r²SCAN-D4": -15.5, "ωB97M(2)": -17.6, "CCSD(T)": -18.5}, "spread_across_methods_in_powers_of_ten": 3.0, "in_ωB97M-V": {"set_by": "the products' parting", "ΔH_kJ_per_mol": 480, "log10_of_the_prefactor_of_exp(−ΔH/RT)_per_s": 19.9}}}, "species": [{"species": "Hf(OMe)3(OEt)", "name": "ethoxotrimethoxohafnium", "formula": "C5H14HfO4", "spin": "singlet", "starts_relaxed": {"by the learned potential": 40, "by DFT, until clearly higher": 3}, "in_PBE0-D3(BJ)": {"bonds_to_the_centre": [{"ligand": "OMe", "count": 3, "distances_Å": {"Hf–O": 1.916}, "bond_order": 0.96, "relaxed_force_constant_N_per_m": 406, "ligand's_intrinsic_charge_e": -0.39}, {"ligand": "OEt", "count": 1, "distances_Å": {"Hf–O": 1.916}, "bond_order": 0.97, "relaxed_force_constant_N_per_m": 399, "ligand's_intrinsic_charge_e": -0.39}], "angles_degrees": {"O–Hf–O": [109, 110]}, "centre's_charge_e": {"intrinsic": 1.57, "Bader": 2.69}, "dipole_moment_D": 0.18, "highest_filled_level_eV": -7.46, "orbital_gap_eV": 7.19, "zero_point_energy_kJ_per_mol": 508.3, "entropy_at_298_K_J_per_mol_K": 575, "strongest_harmonic_infrared_bands_[cm⁻¹,km/mol]": [[488, 206], [1218, 697], [1229, 1379], [3002, 475], [3067, 244]], "atoms_Å": "Hf 0.000 0.000 0.000; C -1.531 -0.778 2.817; O -0.888 -0.465 1.633; H -2.354 -1.479 2.641; H -0.837 -1.242 3.527; H -1.945 0.121 3.286; C -1.423 -1.589 -2.516; O -0.828 -0.920 -1.461; H -1.840 -0.882 -3.241; H -0.696 -2.221 -3.037; H -2.238 -2.230 -2.161; C 3.185 -0.842 0.182; O 1.846 -0.502 0.104; H 3.818 0.051 0.141; H 3.470 -1.497 -0.648; H 3.400 -1.368 1.119; C -1.018 3.428 -1.898; C -0.269 3.236 -0.597; O -0.129 1.891 -0.280; H -2.018 2.994 -1.833; H -1.117 4.491 -2.130; H -0.488 2.944 -2.720; H 0.724 3.696 -0.667; H -0.801 3.745 0.217"}}, {"species": "Hf(OMe)3", "name": "trimethoxohafnium", "formula": "C3H9HfO3", "spin": "doublet", "⟨S²⟩_in_ωB97M-V": 0.751, "starts_relaxed": {"by the learned potential": 32, "by DFT, until clearly higher": 1}, "in_PBE0-D3(BJ)": {"bonds_to_the_centre": [{"ligand": "OMe", "count": 3, "distances_Å": {"Hf–O": 1.909}, "bond_order": 1.01, "relaxed_force_constant_N_per_m": 411, "ligand's_intrinsic_charge_e": -0.38}], "angles_degrees": {"O–Hf–O": [120]}, "centre's_charge_e": {"intrinsic": 1.15, "Bader": 2.07}, "centre's_intrinsic_spin_population": 1.04, "dipole_moment_D": 0.01, "highest_filled_level_eV": -4.47, "orbital_gap_eV": 3.16, "zero_point_energy_kJ_per_mol": 324.6, "entropy_at_298_K_J_per_mol_K": 483, "strongest_harmonic_infrared_bands_[cm⁻¹,km/mol]": [[174, 31], [493, 152], [1222, 1393], [3010, 346], [3079, 203]], "atoms_Å": "Hf 0.000 0.000 0.000; C -3.050 -1.047 0.682; O -1.767 -0.606 0.394; H -3.733 -0.807 -0.138; H -3.430 -0.573 1.593; H -3.061 -2.131 0.830; C 1.439 -0.848 -2.841; O 0.834 -0.495 -1.644; H 0.697 -1.205 -3.563; H 2.171 -1.646 -2.682; H 1.959 0.009 -3.280; C 1.607 1.897 2.164; O 0.934 1.097 1.252; H 0.916 2.586 2.661; H 2.382 2.488 1.666; H 2.087 1.282 2.932"}}, {"species": "OEt", "name": "ethoxyl radical", "formula": "C2H5O", "smiles": "CC[O]", "spin": "doublet", "⟨S²⟩_in_ωB97M-V": 0.754}], "run_times": ["search over shapes, conformers and spins, with the learned potential OrbMol-v2, 3 runs (8 to 24 atoms): 22 to 153 s each on 4 vCPUs (AMD EPYC).", "PBE0-D3(BJ) relaxations and vibrations, in the DFT code (24 atoms): 444 s on 16 vCPUs (AMD EPYC).", "single points in four functionals, with PBE0's charges and bond orders, in the DFT code (24 atoms): 150 s on 16 vCPUs (AMD EPYC).", "PBE0-D3(BJ) relaxations and vibrations, in the DFT code (16 atoms): 288 s on 8 vCPUs (AMD EPYC).", "single points in four functionals, with PBE0's charges and bond orders, in the DFT code (16 atoms): 140 s on 8 vCPUs (AMD EPYC).", "PBE0-D3(BJ) relaxations and vibrations, in the DFT code (8 atoms): 45 s on 4 vCPUs (AMD EPYC).", "single points in four functionals, with PBE0's charges and bond orders, in the DFT code (8 atoms): 31 s on 4 vCPUs (AMD EPYC).", "PBE0 single points without and with spin–orbit coupling, in the DFT code, 2 runs (16 to 24 atoms): 26 to 48 s each on 8 vCPUs (AMD EPYC).", "CCSD(T) in a triple-zeta basis, and MP2 in a quadruple-zeta one, in the DFT code (24 atoms): 38 s on one H100.", "CCSD(T) in a triple-zeta basis, and MP2 in a quadruple-zeta one, in the DFT code, in which at least one calculation stopped for want of memory (16 atoms): 110 s on 16 vCPUs (AMD EPYC).", "CCSD(T) in a triple-zeta basis, and MP2 in a quadruple-zeta one, in the DFT code (16 atoms): 1,003 s on 32 vCPUs (AMD EPYC).", "PBE0 single points without and with spin–orbit coupling, in the DFT code (8 atoms): 19 s on 4 vCPUs (AMD EPYC).", "CCSD(T) in a triple-zeta basis, and MP2 in a quadruple-zeta one, in the DFT code (8 atoms): 27 s on 8 vCPUs (AMD EPYC).", "PBE0-D3(BJ) single points of the two unrelaxed fragments, in the DFT code (16 atoms): 23 s on 8 vCPUs (AMD EPYC)."]}